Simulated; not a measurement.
{"formula": "K2TlCeCl6", "space_group": "P2_1/c", "property": "orbital make-up of the electronic states", "method": {"name": "r²SCAN+U (U = 1 eV on Ce), with Löwdin's projections of the states", "program": "dft", "known_error": "We haven't tested it with a U on an f shell, and without a U another choice of orbitals often changes a share by 10 to 60% of itself, and typically moves a centre by 0.1 eV, or by 0.3 for an early metal's d and 0.7 for a metal's p."}, "notes": ["The DFT code projects the states on free atoms' orbitals, made orthogonal by Löwdin's method, and our own script averages over energy, so counts and shares are approximate.", "A shell's centre is the mean energy of the middle 80% of its filled states, over all its element's atoms, and its marks are the means around their 10% and 90% points. Its count includes its share of the bonds, so a formally empty shell has one too.", "Energies are from the valence-band top, and states are counted down to −12 eV, or −17 for K 3p, Tl 6s, Tl 6p, Ce 5d and Cl 3p. A shell may have gaps between its marks, so its centre is a mean and needn't be a level. Weight in a distant band can pull a mark far out, and the centre too.", "The U lowers the filled states of the shell that it acts on and raises the empty ones, so these figures depend on its size.", "The shares of the highest filled and the lowest empty state are means over any states that are degenerate with them. Those within 0.3 eV can differ, since a flatter band nearby can outweigh that state.", "The rest of the states lies in shells that aren't named, such as most elements' outer s, or in no orbital, as between the atoms. Most metals' empty p shells aren't projected on, so their neighbours' counts and shares take in part of that weight.", "The d shell of Ce is wide enough to take in part of the neighbours' states, so its weight in the filled states can be too high.", "These states are calculated without spin–orbit coupling, which would split Ce 4f and Tl 6p.", "The remaining notes are on the crystal's structure and ground state.", "In our tests on UO₂, CeO₂ and CeF₃, the gap in r²SCAN+U was about 1 to 3 eV too narrow (against the measured gaps in Chen and Kaltsoyannis, J. Phys. Chem. C 126, 11426, 2022; Lukens et al., Chemical Science, 2023; and Itoh et al., Journal of Luminescence, 2009).", "r²SCAN+U can choose the wrong magnetic order, or give one to a crystal that really has none."], "caution": "The crystal's structure or ground state is in some doubt; see the notes after the results.", "structure": {"cell": {"a": 7.524, "b": 8.154, "c": 12.746, "beta": 122.44}, "sites": [["K", "4e", 0.2043, 0.0799, 0.7368], ["Tl", "2a", 0, 0, 0], ["Ce", "2d", 0.5, 0, 0.5], ["Cl", "4e", 0.1443, 0.1723, 0.444], ["Cl", "4e", 0.2487, 0.7207, 0.4114], ["Cl", "4e", 0.4144, 0.0748, 0.2655]], "relaxed_in": "r²SCAN+U (U = 1 eV on Ce)", "starting_structure": "a calculated one from the Alexandria database"}, "values": {"filled_shells": {"K 3p": {"electrons_per_atom": 6.0, "centre_eV": -13.32, "lower_mark_eV": -13.4, "upper_mark_eV": -13.3}, "Tl 6s": {"electrons_per_atom": 1.9, "centre_eV": -4.2, "lower_mark_eV": -5.4, "upper_mark_eV": -1.6}, "Tl 6p": {"electrons_per_atom": 0.7, "centre_eV": null, "lower_mark_eV": null, "upper_mark_eV": -2.8}, "Ce 5d": {"electrons_per_atom": 1.6, "centre_eV": null, "lower_mark_eV": null, "upper_mark_eV": -2.9}, "Ce 4f": {"electrons_per_atom": 1.2, "centre_eV": -0.23, "lower_mark_eV": -2.5, "upper_mark_eV": 0.0}, "Cl 3p": {"electrons_per_atom": 5.5, "centre_eV": -2.97, "lower_mark_eV": -3.7, "upper_mark_eV": -2.4}}, "shares_within_0.3_eV_of_the_valence_band_top_percent": {"Ce 4f": 100}, "shares_within_0.3_eV_of_the_conduction_band_bottom_percent": {"Ce 4f": 96, "Cl 3p": 3, "Tl 6p": 1, "the rest": 1}, "shares_of_the_highest_filled_state_percent": {"Ce 4f": 100}, "shares_of_the_lowest_empty_state_percent": {"Ce 4f": 95, "Tl 6p": 2, "Cl 3p": 2, "the rest": 1}, "other_spins_edge_below_the_valence_band_top_eV": 1.49, "other_spins_edge_above_the_conduction_band_bottom_eV": 0.83, "top_and_bottom_have_opposite_spins": false}, "ground_state": {"method": "r²SCAN+U", "program": "dft", "energy_above_hull_meV_per_atom": 34, "magnetic_order": "ferromagnetic", "kind_of_order_is_decided_in_this_method": false}, "notes_on_the_results": {"notes": ["Part of Tl 6p lies far down, among the s bands, which pull its lower mark down to −15.1 eV, and can pull its centre too, which comes out at −5.47 eV, so neither is given as a value.", "Part of Ce 5d lies far down, among the s bands, which pull its lower mark down to −15.2 eV, and can pull its centre too, which comes out at −5.05 eV, so neither is given as a value.", "The highest energy at which K 3p holds most of the states is −13.20 eV, and the next band begins 2.35 eV above that.", "The remaining notes are on the crystal's structure and ground state.", "The magnetic order is undecided, since the lowest states are too close to rank with confidence. The spins lie 7.5 Å or more apart and hardly couple, so they would be paramagnetic at all but the lowest temperatures.", "The electrons with a U may settle in several states, and this is the lowest that a search found in this cell."]}, "run_times": {"this_property": ["r²SCAN+U single point with density of states (20 atoms, 36 k-points, 336-point k-mesh for the density of states, spin-polarised): 4.2 min on 16 vCPUs (Intel Xeon)."]}}